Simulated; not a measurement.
{"formula": "Li3PO4", "space_group": "Pmn2_1", "property": "point defect", "of": {"defect": "F on O's site", "site": ["O", "2a", 0, 0.8198, 0.8285]}, "method": {"name": "r²SCAN supercell at one k-point, searched from several starting structures in PBEsol, corrected for its size, and set against HSE06's band edges", "program": "VASP 6.6.1, with our DFT code for the band edges and the permittivity, and pydefect 0.10.1 for the correction"}, "notes": ["Charges from +1 to −1 were calculated, in a supercell of 128 atoms whose images lie 11.4 Å apart. There, at one mean-value k-point, away from Γ, VASP relaxed twelve defect structures with PBEsol, and then, with r²SCAN, the best at each charge that the defect held. A relaxation stops, often at its first step in the second functional, once it is predicted to gain under 4 meV more in the first or 8 meV in the second, and that gain is counted. One that runs out of steps may have up to 50 meV left. The size correction (after Kumagai and Oba) uses a static permittivity of 5.0 to 5.7 by axis. Of three sites it is on the one that is lowest at a charge of +1, by 0.03 and 0.04 eV in PBEsol. Its other charges were started only there, and on another site its levels may differ.", "The remaining notes are on the crystal's structure and ground state.", "The gap in r²SCAN is typically 20 to 30% too narrow, by our tests."], "caution": "Some of these results are doubtful; see the notes after them.", "structure": {"cell": {"a": 6.086, "b": 5.213, "c": 4.83}, "sites": [["Li", "2a", 0, 0.1581, 0], ["Li", "4b", 0.2473, 0.3272, 0.5009], ["P", "2a", 0, 0.8254, 0.509], ["O", "2a", 0, 0.1065, 0.4072], ["O", "2a", 0, 0.8198, 0.8285], ["O", "4b", 0.2082, 0.6865, 0.4026]], "relaxed_in": "r²SCAN", "starting_structure": "a measured one from the Crystallography Open Database"}, "values": {"host_band_gap_eV": 8.01, "stable_charges": [1, -1], "further_charges_may_be_stable": true, "transition_levels": [{"charges": "+1/-1", "above_valence_band_eV": 5.08, "below_conduction_band_eV": 2.94}], "formation_energy_with_fermi_level_at_valence_band_top_eV": {"+1": -2.47, "0": 2.63, "-1": 7.68}, "formation_energy_with_fermi_level_in_mid_gap_eV": 1.54, "growth_for_these_energies": {"favours_the_defect": "most", "chemical_potentials_from_elements_at_0_K_eV": {"F": -3.79, "O": -3.27}, "in_equilibrium_with": ["elemental P", "solid Li₄P₂O₇ from the Materials Project", "solid LiF from the Materials Project"]}, "capture_of_a_carrier": {"charge_before": -1, "captures": "hole", "zero_phonon_line_eV": 5.06, "relaxation_energy_eV": 2.08, "mean_phonon_energy_meV": 75, "huang_rhys_factor": null, "classical_barrier_to_nonradiative_capture_eV": 1.06, "emission_peak_if_radiative_eV": 2.97, "emission_width_at_300_K_eV": 0.98}}, "ground_state": {"method": "r²SCAN", "program": "our DFT code", "energy_above_hull_meV_per_atom": 0, "magnetic_order": "none"}, "notes_on_the_results": {"notes": ["Aligned by the mean electrostatic potential, HSE06's valence-band top lies 0.87 eV below r²SCAN's, and its conduction-band bottom 0.32 eV above r²SCAN's, whose gap is 6.82 eV with the supercell's settings. Unless it is said below, a deep level stays put while those edges move, so its depth changes by that edge's shift.", "The level (+1/−1) takes more than one electron at once, but there the charge 0 lies 0.02 eV higher, so near that a negative U isn't shown.", "At a charge of +1, it has 1 P at 1.67 Å and 3 Li at 2.07 to 2.17 Å, where O had 1 P at 1.54 Å and 3 Li at 1.91 to 1.95 Å. At a charge of −1, it has 3 Li at 1.71 to 1.80 Å, where O had 1 P at 1.54 Å and 3 Li at 1.91 to 1.95 Å (of which 1 P is now 2.90 Å away), and lies 0.6 Å off the site, and one P atom has moved 0.8 Å away from the defect's site.", "At a charge of −1 the defect can capture a hole from the valence-band top, which frees 5.06 eV. The atoms then move, by 6.2 amu^½ Å in mass-weighted distance, and give 2.08 eV to phonons, so the emission peaks at 2.97 eV. Of that relaxation, 0.40 eV is the correction for the cell's size, mostly for the ions' polarisation beyond it. The motion and its forces are only those within the cell. By the forces that set off that motion, the phonons' mean energy is 75 meV, and so the Huang–Rhys factor is 28. That makes the band 0.93 eV wide at half its height in the cold, and 0.98 eV at 300 K. The two states' parabolas cross 1.1 eV up, which is the classical barrier to capture without light. Any error in HSE06's gap passes into these energies. This capture is at the level (0/−1), 5.06 eV above the valence-band top and 2.96 eV below the conduction-band bottom. That isn't among the levels above, since the state at a charge of 0 misses being stable by 0.02 eV where it comes nearest. In that state, with one unpaired electron and 43% of the atoms' spin on one P, it has 3 Li at 1.79 Å, where O had 1 P at 1.54 Å and 3 Li at 1.91 to 1.95 Å (of which 1 P is now 2.45 Å away), and lies 0.7 Å off the site. Stiff modes rule the phonons' mean energy, and far softer ones the atoms' motion, so that Huang–Rhys factor can't be trusted. The hole is taken from its band's edge, though by this method it first traps itself in this crystal, by 0.95 eV, which would lower the zero-phonon line by as much. In our tests in GaN, this method's emission peaks were 0.15 to 0.9 eV too low.", "F₂ and O₂ are taken as no richer than at 1000 K and 1 bar, and all else is at 0 K. With the Fermi level less than 2.47 eV above the valence-band top, or less than 0.33 eV below the conduction-band bottom, its energy is below zero, so it would form until it had pushed the Fermi level back.", "Only the nearest neighbours are listed, so longer bonds may be left out. HSE06 often makes so wide a gap too narrow, by a few tenths of an eV or, in the widest, by over 2 eV, so levels may lie further from one edge or both than is given, and one just inside the true gap may be missed. The edges' error also passes into the formation energies of charged states, and of those with a shallow or localised carrier."], "on_the_method": {"known_error": "Twenty donors' levels were 0.15 eV from measured ones on average, but the seven deeper than 0.1 eV were 0.4 off and the worst 1.4; formation energies were 0.5 eV off for Schottky and Frenkel pairs, nearly all in halides, and a like calculation of neutral oxygen vacancies was 0.8 eV off."}}, "run_times": {"this_property": ["Our DFT code, r²SCAN single point (16 atoms, 72 k-points): 5 s on 4 vCPUs (AMD EPYC 9R45).", "Our DFT code, HSE06 single point with band energies (16 atoms, 36 k-points, bands at 4 k-points): 35 s on 16 vCPUs (AMD EPYC).", "Our DFT code, r²SCAN single point with band energies (16 atoms, 108 k-points, bands at 4 k-points): 9 s on 4 vCPUs (AMD EPYC).", "Our DFT code, r²SCAN DFPT Γ-point phonons, permittivity and Born charges with their ground state (16 atoms, 72 k-points, further k-points of its own for the field's response): 23 s on 16 vCPUs (AMD EPYC).", "pydefect, finite-size charge corrections, 12 runs: 2 to 3 s each on 4 vCPUs (AMD EPYC), summing to 26 s.", "Its runs, timed or not, include those on the perfect crystal, and any on an element, but not those behind its hull of competing phases."]}}